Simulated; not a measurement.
{"formula": "Sc4CSe2S", "space_group": "P2/m", "property": "orbital make-up of the electronic states", "method": {"name": "r²SCAN, with Löwdin's projections of the states", "program": "our DFT code", "known_error": "In our tests on 61 crystals, our DFT code and VASP agreed within 0.05 eV on a centre and 1 point on a share nine times in ten, but another choice of orbitals often changes a share by 10 to 60% of itself, and typically moves a centre by 0.1 eV, or by 0.3 for an early metal's d and 0.7 for a metal's p."}, "notes": ["Our DFT code projects the states on free atoms' orbitals, made orthogonal by Löwdin's method, and our own script averages over energy, so counts and shares are approximate.", "A shell's centre is the mean energy of the middle 80% of its filled states, over all its element's atoms, and its marks are the means around their 10% and 90% points. Its count includes its share of the bonds, so a formally empty shell has one too.", "Energies are from the Fermi level, and states are counted down to −17 eV. A shell may have gaps between its marks, so its centre is a mean and needn't be a level. Weight in a distant band can pull a mark far out, and the centre too.", "Densities of states are of both spins, and are converged to about 5%, except beside narrow peaks and in dips. Those at the Fermi level are averaged over about 0.1 eV, so beside a steep edge they take in its tail.", "The rest of the states lies in shells that aren't named, such as most elements' outer s, or in no orbital, as between the atoms. Most metals' empty p shells aren't projected on, so their neighbours' counts and shares take in part of that weight.", "The d shell of Sc is wide enough to take in part of the neighbours' states, so its weight in the filled states and at the Fermi level can be too high.", "These states are calculated without spin–orbit coupling, which would split Se 4p."], "values": {"filled_shells": {"Sc 3d": {"electrons_per_atom": 1.8, "centre_eV": -3.33, "lower_mark_eV": null, "upper_mark_eV": -0.3}, "C 2p": {"electrons_per_atom": 3.5, "centre_eV": -2.65, "lower_mark_eV": -3.8, "upper_mark_eV": -2.1}, "Se 4p": {"electrons_per_atom": 4.8, "centre_eV": -4.39, "lower_mark_eV": -6.1, "upper_mark_eV": -2.6}, "S 3p": {"electrons_per_atom": 4.7, "centre_eV": -5.52, "lower_mark_eV": -6.5, "upper_mark_eV": -3.9}}, "states_at_the_fermi_level_per_eV_per_atom": 0.34, "mean_states_per_eV_per_atom_in_ranges_from_the_fermi_level": {"−1.5 to 0 eV": 0.17, "−0.3 to 0 eV": 0.36, "0 to 0.3 eV": 0.29, "0 to 1.5 eV": 0.54}, "shares_at_the_fermi_level_percent": {"Sc 3d": 86, "Se 4p": 5, "C 2p": 2, "S 3p": 1, "the rest": 5}, "states_at_the_fermi_level_per_eV_per_atom_of_its_element": {"Sc 3d": 0.59, "C 2p": 0.054, "Se 4p": 0.07, "S 3p": 0.038}}, "structure": {"cell": {"a": 6.362, "b": 3.62, "c": 6.499, "beta": 108.69}, "sites": [["Sc", "2m", 0.2316, 0, 0.7888], ["Sc", "2n", 0.2109, 0.5, 0.2045], ["C", "1a", 0, 0, 0], ["Se", "1f", 0, 0.5, 0.5], ["Se", "1g", 0.5, 0, 0.5], ["S", "1e", 0.5, 0.5, 0]], "relaxed_in": "r²SCAN", "starting_structure": "a calculated one from the Alexandria database"}, "ground_state": {"method": "r²SCAN", "program": "our DFT code", "energy_above_hull_meV_per_atom": 8, "magnetic_order": "none"}, "notes_on_the_results": {"notes": ["Part of Sc 3d lies far down, among the s bands, which pull its lower mark down to −9.1 eV, so that isn't given as a value.", "Within 1.5 eV of the Fermi level the density of states, per eV and atom and averaged over about 0.1 eV, is highest (0.98) at the upper end of that range. Within 1.5 eV of the Fermi level it is lowest (0.015) at −1.30 eV."]}, "run_times": {"this_property": ["Our DFT code, r²SCAN single point with density of states (8 atoms, 360 k-points, 2,178-point k-mesh for the density of states): 26 s on 16 vCPUs (AMD EPYC)."]}}